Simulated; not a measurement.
{"subject": "A step of wet etching: the Si–Si bond of SiH₂–SiH₂ in the ring SiH₂(SiH₂)₅, attacked in water by water, with 3 further water molecules", "context": "The cluster is a free molecule that stands for one site of amorphous silicon, with no lattice to hold it. The etchant is met in rinses and every aqueous bath. Clusters and etchants are crossed systematically, so this needn't be a workable etch, and one step's rate isn't a film's etch rate.", "cluster_smiles": "[SiH2]1[SiH2][SiH2][SiH2:2][SiH2:1][SiH2]1", "etchant_smiles": "[OH2:3]", "numbered_atoms": "1 is the centre, 2 leaves it, and 3 or an atom like it attacks. Protons on N, O, S and halogens are free to move, so the names are of the starting forms.", "total_charge": 0, "method": {"search": "A learned potential (OrbMol-v2), with a correction for the solvent that we fitted to DFT, searched at random for the complexes, intermediates and saddles, with protons passing directly or by way of the other molecules. It kept only paths on which the named etchant breaks the named bond, though a water may bind the centre too, and which leave the cluster's other bonds whole. So an attack by another of the molecules, on another bond or on a capping group may be faster. Most of that search ran on a quicker network that we taught to copy the potential, which then refined the lowest. All structures are closed shells, so no path by way of radicals, or of the solid's own electrons and holes, was searched.", "structures_and_vibrations": "B3LYP-D4 in PySCF, in a C-PCM continuum of water with SMD's radii (but at least 2 Å for metals), then converged the lowest candidates, followed each saddle downhill to both its ends by relaxations in short steps, and gave the vibrations, by differences of its forces. Its basis is def2-SVP on H to F, and def2-TZVP on heavier atoms without the main groups' f functions, with diffuse functions on N, chalcogens and halogens. Every structure, vibration and energy here is from DFT or beyond. ", "energies": "Final energies are single points by PySCF, in the def2-TZVPD basis with density fitting, in SMD's continuum of water at 25 °C, with SMD18's radii for Br and I and at least 2 Å for each metal. Elements past Kr have def2's scalar-relativistic core potentials, and there is no other relativity, no spin–orbit coupling and no counterpoise correction. The second continuum is C-PCM, with 1.2 times the van der Waals radii (1.32 Å for H, and at least 2.4 Å for metals) and no surface tensions. The values in a vacuum are on the same structures. There most ions with two or more negative charges don't bind their last electrons, which only the basis holds in. CCSD(T) is a composite estimate of its basis limit in a vacuum, with ωB97M-V's solvation energy added: Hartree–Fock in quadruple zeta, MP2's correlation extrapolated from triple and quadruple zeta (both by PySCF), and Psi4's DLPNO-CCSD(T) less its local MP2 in triple zeta, with its normal cut-offs, but for a tight one on pairs and looser ones on triples. The bases are jun-cc-pV(n+d)Z for H, B to F and Al to Cl, cc-pwCVnZ for the d block, and aug-cc-pwCVnZ less its highest diffuse shell for the heavier p block, with core potentials from Cu on. The d block's outer cores and the heavier p block's d shells are correlated, and other cores are frozen. On 14 small reactions of ours, the local approximation was 0.014 eV (0.6% of their mean size) from canonical CCSD(T) on average, and at most 0.04 eV (3%), and bound every complex a little too weakly.", "charges_and_bond_orders": "Charges, Wiberg's bond orders (both in intrinsic atomic orbitals) and frontier levels are ωB97M-V's in SMD. Atoms are numbered by their lines in that point's own structure, and angles are in degrees.", "free_energies": "A free energy adds to each method's energy the zero-point and thermal terms of a rigid rotor and harmonic oscillator, with Grimme's free-rotor entropy for soft modes, at 1 mol/L. Each state is the lowest arrangement that was found for it, with no symmetry number or entropy of conformers, so values are for one bond. Changes of conformer and of hydrogen bonds, the moves of protons away from an intermediate's centre or within the reactants' and products' complexes, and a metal's uptake of water are all taken to be fast.", "barriers_and_rates": "The barrier is the largest rise in free energy along the path, from the separate reactants, their complex, or any intermediate that is reached before that rise's top. B3LYP-D4, with estimated thermal terms, judges which minima off the path are so reached. But where such a minimum seemed deep enough to raise the barrier, and its way in lay within about 30 kJ/mol of that top, ωB97M-V at 25 °C settles it for all methods. Every method's barrier is along the path that is lowest by ωB97M-V, which needn't be its own lowest. Rates are Eyring's, with no tunnelling or recrossing. The continuum is that of pure water at 25 °C at every temperature, which is a rough stand-in for a hot or concentrated bath, and its own entropy is counted in the energy. Bringing molecules together costs a gas's entropy here, so a barrier from the separate reactants probably grows too fast with temperature, by roughly 15 kJ/mol in 100 K, and these rates give no reliable activation energy."}, "known_errors": "These calculations missed their check against measurements, in every method. On 31 measured rates of molecules in water, ωB97M-V's barriers are 13 kJ/mol (17%) off on average, which is over a hundredfold in rate. It orders 49 of 53 clearly different pairs of molecules' rates rightly, but its differences are about as far off as the measured ones are large. Against 19 etch rates of Si, Ge and their compounds, each taken as one site's barrier, it's 27 kJ/mol (30%) off, and orders only 16 of 21 clear pairs rightly, so it doesn't predict selectivities. Its 22 activation energies are 30 kJ/mol (51%) too low on average. No molecule tested an oxidation, fluoride's attack on Si, or any bond of Si or Ge but Si–O, and nothing tested HfO₂, ZrO₂, a low-k film or any III–V compound but AlN. For Si–Si and Si–H bonds, ωB97M-V's barriers are 4 kJ/mol (5%) off on average against five etch rates of silicon, in baths with no oxidant. In our own tests, three new searches in place of the one, with an earlier and less thorough way of following them up, moved 102 barriers by 4 kJ/mol (6%) on average, 13 of them by over 10, and by at most 26. Converging and vibrating the structures again in a triple-zeta basis on every atom moved 21 smaller cases' barriers by 1.2 kJ/mol (1.4%) on average, and by at most 4. The forces leave out the grid's response. Adding it, on a finer grid, moved 34 structures' free energies by 0.3 kJ/mol on average (0.4% of a typical barrier), and by at most 3.", "separate_reactants": {"about": "The zero of every level is the cluster alone at 1 mol/L, and the etchant together with its waters at 13.8 mol/L, which is pure water's 55.3 shared among such clusters, each in the continuum.", "cluster": {"centre": "Si5", "centre's_charge": 0.22, "centre's_neighbours": [{"atoms": "Si5–Si4", "group": "SiH₂(Si), which leaves", "length_ang": 2.348, "bond_order": 1.0, "charge": 0.22}, {"atoms": "Si5–Si6", "group": "SiH₂(Si)", "length_ang": 2.348, "bond_order": 1.0, "charge": 0.22, "angle_from_the_leaving_atom": 110}, {"atoms": "Si5–H15", "group": "H", "length_ang": 1.489, "bond_order": 0.96, "charge": -0.12, "angle_from_the_leaving_atom": 109}, {"atoms": "Si5–H16", "group": "H", "length_ang": 1.49, "bond_order": 0.96, "charge": -0.1, "angle_from_the_leaving_atom": 111}], "highest_filled_eV": -9.508, "lowest_empty_eV": 0.819}, "etchant_with_its_waters": {"molecules": "4 H₂O", "highest_filled_eV": -11.552}}, "mechanism": "associative: the centre takes a new group, and the bond breaks afterwards", "lowest_path_found": [{"point": "the reactants' complex", "molecules": "Si₆H₁₂ + 4 H₂O", "free_energy_at_25_C_kJ_per_mol": {"ωB97M-V": 21.4, "PBE0-D3(BJ)": 20.8, "r²SCAN-D4": 21.8, "LC-ωPBE-D3(BJ)": 20.9, "ωB97M-V in C-PCM": 28.7}, "energy_without_thermal_terms_by_ωB97M-V_kJ_per_mol": -20.1, "centre": "Si5", "centre's_charge": 0.22, "centre's_neighbours": [{"atoms": "Si5–Si4", "group": "SiH₂(Si), which leaves", "length_ang": 2.348, "bond_order": 1.0, "charge": 0.22}, {"atoms": "Si5–Si6", "group": "SiH₂(Si)", "length_ang": 2.348, "bond_order": 1.0, "charge": 0.21, "angle_from_the_leaving_atom": 110}, {"atoms": "Si5–H19", "group": "H", "length_ang": 1.49, "bond_order": 0.96, "charge": -0.1, "angle_from_the_leaving_atom": 110}, {"atoms": "Si5–H20", "group": "H", "length_ang": 1.484, "bond_order": 0.96, "charge": -0.12, "angle_from_the_leaving_atom": 109}]}, {"point": "saddle 1", "what": "Between the two ends of its descents, Si5–O8 forms, H23 moves from O7 to O9 and H26 moves from O8 to O7.", "unstable_mode_per_cm": "414i", "that_mode_mostly_changes": ["O7–H23", "O9–H23"], "free_energy_at_25_C_kJ_per_mol": {"ωB97M-V": 116.3, "PBE0-D3(BJ)": 107.2, "r²SCAN-D4": 101.9, "LC-ωPBE-D3(BJ)": 120.7, "ωB97M-V in C-PCM": 126.4}, "energy_without_thermal_terms_by_ωB97M-V_kJ_per_mol": 71.4, "note": "By ωB97M-V, with the thermal terms, it lies under a neighbouring minimum, and so is no barrier from that side.", "centre": "Si5", "centre's_charge": 0.53, "centre's_neighbours": [{"atoms": "Si5–Si4", "group": "SiH₂(Si), which leaves", "length_ang": 2.352, "bond_order": 0.95, "charge": 0.16}, {"atoms": "Si5–Si6", "group": "SiH₂(Si)", "length_ang": 2.53, "bond_order": 0.74, "charge": 0.03, "angle_from_the_leaving_atom": 91}, {"atoms": "Si5–O8", "group": "OH", "length_ang": 1.9, "bond_order": 0.37, "charge": -0.86, "hydrogen_bonds_accepted": 2, "angle_from_the_leaving_atom": 91}, {"atoms": "Si5–H19", "group": "H", "length_ang": 1.495, "bond_order": 0.89, "charge": -0.18, "angle_from_the_leaving_atom": 121}, {"atoms": "Si5–H20", "group": "H", "length_ang": 1.494, "bond_order": 0.9, "charge": -0.16, "angle_from_the_leaving_atom": 121}], "other_changing_bonds": [{"atoms": "O7–H23", "length_ang": 1.277, "bond_order": 0.36}, {"atoms": "O7–H26", "length_ang": 1.028, "bond_order": 0.66}, {"atoms": "O8–H26", "length_ang": 1.556, "bond_order": 0.19}, {"atoms": "O9–H23", "length_ang": 1.152, "bond_order": 0.48}]}, {"point": "intermediate 1", "what": "an adduct", "molecules": "Si₆H₁₃O⁻ + H₃O⁺ + 2 H₂O", "free_energy_at_25_C_kJ_per_mol": {"ωB97M-V": 117.1, "PBE0-D3(BJ)": 108.6, "r²SCAN-D4": 103.0, "LC-ωPBE-D3(BJ)": 122.6, "ωB97M-V in C-PCM": 126.6}, "energy_without_thermal_terms_by_ωB97M-V_kJ_per_mol": 70.3, "centre": "Si5", "centre's_charge": 0.53, "centre's_neighbours": [{"atoms": "Si5–Si4", "group": "SiH₂(Si), which leaves", "length_ang": 2.352, "bond_order": 0.95, "charge": 0.16}, {"atoms": "Si5–Si6", "group": "SiH₂(Si)", "length_ang": 2.524, "bond_order": 0.75, "charge": 0.03, "angle_from_the_leaving_atom": 92}, {"atoms": "Si5–O8", "group": "OH", "length_ang": 1.894, "bond_order": 0.37, "charge": -0.86, "hydrogen_bonds_accepted": 2, "angle_from_the_leaving_atom": 93}, {"atoms": "Si5–H19", "group": "H", "length_ang": 1.494, "bond_order": 0.89, "charge": -0.18, "angle_from_the_leaving_atom": 120}, {"atoms": "Si5–H20", "group": "H", "length_ang": 1.495, "bond_order": 0.9, "charge": -0.17, "angle_from_the_leaving_atom": 120}]}, {"point": "saddle 2", "what": "Between the two ends of its descents, Si5–Si4 breaks.", "unstable_mode_per_cm": "96i", "that_mode_mostly_changes": ["Si4–Si5"], "free_energy_at_25_C_kJ_per_mol": {"ωB97M-V": 130.2, "PBE0-D3(BJ)": 122.4, "r²SCAN-D4": 120.4, "LC-ωPBE-D3(BJ)": 139.6, "ωB97M-V in C-PCM": 144.6}, "energy_without_thermal_terms_by_ωB97M-V_kJ_per_mol": 84.9, "centre": "Si5", "centre's_charge": 0.68, "centre's_neighbours": [{"atoms": "Si5–Si4", "group": "SiH₂(Si), which leaves", "length_ang": 2.749, "bond_order": 0.52, "charge": -0.12}, {"atoms": "Si5–Si6", "group": "SiH₂(Si)", "length_ang": 2.352, "bond_order": 0.94, "charge": 0.15, "angle_from_the_leaving_atom": 87}, {"atoms": "Si5–O10", "group": "OH", "length_ang": 1.736, "bond_order": 0.6, "charge": -0.83, "hydrogen_bonds_accepted": 1, "angle_from_the_leaving_atom": 85}, {"atoms": "Si5–H19", "group": "H", "length_ang": 1.493, "bond_order": 0.89, "charge": -0.17, "angle_from_the_leaving_atom": 89}, {"atoms": "Si5–H20", "group": "H", "length_ang": 1.545, "bond_order": 0.73, "charge": -0.26, "angle_from_the_leaving_atom": 172}], "other_imaginary_modes_counted_as_real_per_cm": ["48i"]}, {"point": "intermediate 2", "what": "an intermediate with the bond broken and a new group on the centre", "molecules": "Si₆H₁₃O⁻ + H₃O⁺ + 2 H₂O", "free_energy_at_25_C_kJ_per_mol": {"ωB97M-V": 109.8, "PBE0-D3(BJ)": 106.5, "r²SCAN-D4": 103.4, "LC-ωPBE-D3(BJ)": 123.1, "ωB97M-V in C-PCM": 123.4}, "energy_without_thermal_terms_by_ωB97M-V_kJ_per_mol": 66.6, "centre": "Si5", "centre's_charge": 0.85, "centre's_neighbours": [{"atoms": "Si5–Si4", "group": "SiH₂(Si), which leaves", "length_ang": 4.149, "bond_order": 0, "charge": -0.33}, {"atoms": "Si5–Si6", "group": "SiH₂(Si)", "length_ang": 2.354, "bond_order": 0.96, "charge": 0.15, "angle_from_the_leaving_atom": 97}, {"atoms": "Si5–O10", "group": "OH", "length_ang": 1.678, "bond_order": 0.71, "charge": -0.87, "hydrogen_bonds_accepted": 1, "angle_from_the_leaving_atom": 49}, {"atoms": "Si5–H19", "group": "H", "length_ang": 1.484, "bond_order": 0.92, "charge": -0.16, "angle_from_the_leaving_atom": 72}, {"atoms": "Si5–H20", "group": "H", "length_ang": 1.485, "bond_order": 0.93, "charge": -0.14, "angle_from_the_leaving_atom": 149}]}, {"point": "saddle 3", "what": "Between the two ends of its descents, H25 moves from O10 to O8 and H26 moves from O8 to Si4.", "unstable_mode_per_cm": "952i", "that_mode_mostly_changes": ["O8–H26", "Si4–H26"], "free_energy_at_25_C_kJ_per_mol": {"ωB97M-V": 105.7, "PBE0-D3(BJ)": 99.3, "r²SCAN-D4": 90.2, "LC-ωPBE-D3(BJ)": 115.6, "ωB97M-V in C-PCM": 117.4}, "energy_without_thermal_terms_by_ωB97M-V_kJ_per_mol": 79.8, "note": "By ωB97M-V, with the thermal terms, it lies under a neighbouring minimum, and so is no barrier from that side.", "centre": "Si5", "centre's_charge": 0.85, "centre's_neighbours": [{"atoms": "Si5–Si4", "group": "SiH₂(Si), which leaves", "length_ang": 3.96, "bond_order": 0, "charge": -0.13}, {"atoms": "Si5–Si6", "group": "SiH₂(Si)", "length_ang": 2.355, "bond_order": 0.95, "charge": 0.15, "angle_from_the_leaving_atom": 100}, {"atoms": "Si5–O8", "group": "OH", "length_ang": 1.657, "bond_order": 0.76, "charge": -0.92, "hydrogen_bonds_accepted": 1, "angle_from_the_leaving_atom": 47}, {"atoms": "Si5–H19", "group": "H", "length_ang": 1.489, "bond_order": 0.92, "charge": -0.17, "angle_from_the_leaving_atom": 70}, {"atoms": "Si5–H20", "group": "H", "length_ang": 1.488, "bond_order": 0.92, "charge": -0.15, "angle_from_the_leaving_atom": 147}], "other_changing_bonds": [{"atoms": "Si4–H26", "length_ang": 1.882, "bond_order": 0.48}, {"atoms": "O8–H25", "length_ang": 1.424, "bond_order": 0.25}, {"atoms": "O8–H26", "length_ang": 1.196, "bond_order": 0.43}, {"atoms": "O10–H25", "length_ang": 1.064, "bond_order": 0.58}]}, {"point": "the products' complex", "molecules": "Si₆H₁₄O + 3 H₂O", "free_energy_at_25_C_kJ_per_mol": {"ωB97M-V": -39.4, "PBE0-D3(BJ)": -20.5, "r²SCAN-D4": -33.3, "LC-ωPBE-D3(BJ)": -27.5, "ωB97M-V in C-PCM": -36.0}, "energy_without_thermal_terms_by_ωB97M-V_kJ_per_mol": -78.4, "centre": "Si5", "centre's_charge": 0.87, "centre's_neighbours": [{"atoms": "Si5–Si4", "group": "SiH₃(Si), which leaves", "length_ang": 6.731, "bond_order": 0, "charge": 0.41}, {"atoms": "Si5–Si6", "group": "SiH₂(Si)", "length_ang": 2.354, "bond_order": 0.96, "charge": 0.15}, {"atoms": "Si5–O7", "group": "OH", "length_ang": 1.659, "bond_order": 0.75, "charge": -0.9, "hydrogen_bonds_accepted": 1}, {"atoms": "Si5–H19", "group": "H", "length_ang": 1.484, "bond_order": 0.93, "charge": -0.16}, {"atoms": "Si5–H20", "group": "H", "length_ang": 1.49, "bond_order": 0.91, "charge": -0.17}]}], "barrier": {"at_25_C_kJ_per_mol": {"ωB97M-V": 130.2, "PBE0-D3(BJ)": 122.4, "r²SCAN-D4": 120.4, "LC-ωPBE-D3(BJ)": 139.6, "ωB97M-V in C-PCM": 144.6}, "range_over_the_methods_kJ_per_mol": 24.2, "that_range_as_percent_of_ωB97M-V's_barrier": 19, "by_ωB97M-V_it_runs": "from the separate reactants to saddle 2", "its_parts_by_ωB97M-V_kJ_per_mol": {"energy_in_a_vacuum": 130.4, "the_continuum": -45.5, "zero_point_energy": 0.3, "thermal_enthalpy": -0.2, "minus_T_times_entropy": 45.1}, "the_same_rise_by_the_structures'_B3LYP-D4_kJ_per_mol": 148.2}, "rates": [{"celsius": 25, "barrier_by_ωB97M-V_kJ_per_mol": 130.2, "log10_of_the_rate_per_second_in_pure_water": {"ωB97M-V": -10.0, "PBE0-D3(BJ)": -8.6, "r²SCAN-D4": -8.3, "LC-ωPBE-D3(BJ)": -11.7, "ωB97M-V in C-PCM": -12.5}}, {"celsius": 80, "barrier_by_ωB97M-V_kJ_per_mol": 139.4, "log10_of_the_rate_per_second_in_pure_water": {"ωB97M-V": -7.8, "PBE0-D3(BJ)": -6.6, "r²SCAN-D4": -6.3, "LC-ωPBE-D3(BJ)": -9.1, "ωB97M-V in C-PCM": -9.9}}, {"celsius": 160, "barrier_by_ωB97M-V_kJ_per_mol": 153.1, "log10_of_the_rate_per_second_in_pure_water": {"ωB97M-V": -5.5, "PBE0-D3(BJ)": -4.6, "r²SCAN-D4": -4.3, "LC-ωPBE-D3(BJ)": -6.6, "ωB97M-V in C-PCM": -7.2}}], "another_path": {"mechanism": "direct: no adduct of the new group was found to lie on the path", "points": ["the reactants' complex", {"point": "held point 1", "what": "No lower saddle was found for this part, in which Si5–O7 forms, Si5–Si4 breaks, H25 moves from O7 to O8 and H26 moves from O8 to O10. In its place this is the structure relaxed with Si4–Si5 held apart, from which DFT falls to the bonded side when it's let go.", "force_left_on_that_bond_eV_per_ang": 0.1, "free_energy_at_25_C_kJ_per_mol": {"ωB97M-V": 130.7, "PBE0-D3(BJ)": 134.4, "r²SCAN-D4": 130.0, "LC-ωPBE-D3(BJ)": 147.2, "ωB97M-V in C-PCM": 144.4}, "energy_without_thermal_terms_by_ωB97M-V_kJ_per_mol": 87.7, "centre": "Si5", "centre's_charge": 0.82, "centre's_neighbours": [{"atoms": "Si5–Si4", "group": "SiH₂(Si), which leaves", "length_ang": 3.817, "bond_order": 0.06, "charge": -0.34}, {"atoms": "Si5–Si6", "group": "SiH₂(Si)", "length_ang": 2.358, "bond_order": 0.96, "charge": 0.15, "angle_from_the_leaving_atom": 78}, {"atoms": "Si5–O7", "group": "OH", "length_ang": 1.692, "bond_order": 0.7, "charge": -0.88, "hydrogen_bonds_accepted": 1, "angle_from_the_leaving_atom": 170}, {"atoms": "Si5–H19", "group": "H", "length_ang": 1.486, "bond_order": 0.92, "charge": -0.16, "angle_from_the_leaving_atom": 74}, {"atoms": "Si5–H20", "group": "H", "length_ang": 1.476, "bond_order": 0.93, "charge": -0.14, "angle_from_the_leaving_atom": 68}]}, "intermediate 2", "saddle 3", "the products' complex"], "barrier_at_25_C_kJ_per_mol": {"ωB97M-V": 130.7, "PBE0-D3(BJ)": 134.4, "r²SCAN-D4": 130.0, "LC-ωPBE-D3(BJ)": 147.2, "ωB97M-V in C-PCM": 144.4}}, "net_reaction": {"about": "That bond's reaction with the neutral reagent, between separate molecules in the continuum with no explicit water, each at 1 mol/L but for water, which is pure. Against eight measured equilibria, ωB97M-V's net reactions are 28 kJ/mol (109%) too favourable for the four in which HF replaces a borate's OH, and 6 (47%) off on average for the rest.", "smiles": "O + [SiH2]1[SiH2][SiH2][SiH2][SiH2][SiH2]1 >> O[SiH2][SiH2][SiH2][SiH2][SiH2][SiH3]", "free_energy_at_25_C_kJ_per_mol": {"ωB97M-V": -40.9, "PBE0-D3(BJ)": -21.3, "r²SCAN-D4": -32.5, "LC-ωPBE-D3(BJ)": -28.7, "CCSD(T)": -31.7, "ωB97M-V in C-PCM": -41.5}, "energy_without_thermal_terms_by_ωB97M-V_kJ_per_mol": -63.2}, "starts_in_the_search": 8697, "series": ["SiH₂ in a ring of SiH₂, in which what changes is the ring's size", "SiH₂–SiH₂ in the ring SiH₂(SiH₂)₅ with each etchant"], "structures_ang": {"the separate cluster": ["Si 1.718 -1.123 0.917", "Si 2.062 0.831 -0.339", "Si 0.193 2.237 -0.129", "Si -1.718 1.124 -0.917", "Si -2.062 -0.831 0.338", "Si -0.193 -2.237 0.129", "H 1.510 -0.752 2.344", "H 2.912 -2.012 0.844", "H 3.300 1.531 0.107", "H 2.234 0.463 -1.771", "H 0.000 2.575 1.308", "H 0.406 3.509 -0.875", "H -2.912 2.012 -0.844", "H -1.510 0.753 -2.344", "H -2.234 -0.463 1.771", "H -3.300 -1.531 -0.107", "H -0.406 -3.508 0.876", "H 0.001 -2.576 -1.308"], "the reactants' complex": ["Si 0.832 1.063 2.473", "Si 0.057 3.173 1.795", "Si -0.758 3.034 -0.402", "Si -2.554 1.522 -0.471", "Si -1.810 -0.605 0.189", "Si -0.922 -0.496 2.360", "O 0.671 -1.518 -3.285", "O 1.862 -2.310 0.323", "O 2.127 -0.173 -1.384", "O 0.512 -3.708 -1.626", "H 1.372 1.127 3.861", "H 1.938 0.645 1.572", "H -1.047 3.603 2.697", "H 1.146 4.186 1.889", "H -1.167 4.374 -0.907", "H 0.332 2.526 -1.283", "H -3.612 1.988 0.468", "H -3.146 1.470 -1.837", "H -2.931 -1.586 0.143", "H -0.763 -1.060 -0.759", "H -2.000 -0.047 3.285", "H -0.466 -1.839 2.813", "H 1.233 -1.646 -4.064", "H 1.652 0.586 -1.012", "H 2.069 -0.879 -0.692", "H 1.383 -2.897 -0.315", "H 2.693 -2.768 0.516", "H 1.206 -0.958 -2.668", "H 0.510 -2.971 -2.286", "H -0.420 -3.837 -1.391"], "saddle 1": ["Si -0.683 3.937 -0.016", "Si -0.770 3.061 2.159", "Si -0.771 0.717 2.037", "Si 1.040 -0.034 0.736", "Si 0.581 0.374 -1.534", "Si 1.025 2.844 -1.216", "O -1.753 -2.455 -0.408", "O 0.153 -1.454 -1.824", "O -0.301 -4.015 0.741", "O 1.596 -3.518 -0.912", "H -0.601 5.429 0.070", "H -2.009 3.641 -0.641", "H -1.941 3.552 2.943", "H 0.454 3.462 2.911", "H -0.722 0.124 3.406", "H -2.043 0.243 1.413", "H 2.241 0.741 1.160", "H 1.304 -1.455 1.108", "H -0.791 0.768 -1.977", "H 1.658 0.316 -2.568", "H 2.291 3.309 -0.545", "H 1.060 3.577 -2.534", "H -1.047 -3.270 0.275", "H -2.141 -1.770 0.162", "H -0.069 -1.621 -2.755", "H -1.053 -1.991 -1.001", "H 0.525 -3.909 0.137", "H -0.050 -3.691 1.623", "H 1.683 -4.178 -1.618", "H 1.134 -2.732 -1.329"], "intermediate 1": ["Si 0.015 1.506 3.293", "Si -0.094 3.419 1.935", "Si -0.073 2.765 -0.320", "Si -1.785 1.194 -0.693", "Si -1.152 -0.881 0.215", "Si -1.586 -0.062 2.562", "O 2.847 -2.465 -2.160", "O -0.652 -1.587 -1.470", "O 1.461 -0.431 -2.549", "O 0.871 -3.726 -1.330", "H -0.070 1.933 4.724", "H 1.390 0.945 3.120", "H -1.382 4.132 2.179", "H 1.001 4.393 2.216", "H -0.221 3.954 -1.211", "H 1.245 2.146 -0.648", "H -3.013 1.728 -0.035", "H -2.075 1.161 -2.160", "H 0.267 -1.115 0.620", "H -2.179 -1.951 0.397", "H -2.904 0.595 2.881", "H -1.507 -1.164 3.589", "H 3.497 -2.344 -1.445", "H 2.358 -1.535 -2.325", "H 1.695 0.332 -1.997", "H -1.388 -1.670 -2.097", "H 0.604 -0.798 -2.161", "H 2.062 -3.089 -1.794", "H 0.568 -4.412 -1.946", "H 0.200 -2.972 -1.391"], "saddle 2": ["Si -0.547 0.216 -2.082", "Si 0.707 2.198 -1.984", "Si 1.343 2.648 0.231", "Si -0.545 2.386 1.631", "Si -1.622 -0.144 1.602", "Si -2.357 0.323 -0.583", "O -1.015 -3.508 -0.202", "O 2.942 -1.641 -0.644", "O 1.128 -2.612 0.923", "O -0.027 -0.654 2.062", "H -1.024 -0.021 -3.476", "H 0.326 -0.939 -1.727", "H 1.872 2.119 -2.915", "H -0.167 3.300 -2.483", "H 2.370 1.618 0.584", "H 2.073 3.955 0.248", "H -0.089 2.974 2.951", "H -1.494 3.447 1.129", "H -2.584 0.291 2.658", "H -2.013 -1.638 1.566", "H -2.950 1.686 -0.710", "H -3.398 -0.649 -1.047", "H -1.625 -2.961 0.332", "H -1.148 -3.208 -1.116", "H 2.627 -0.832 -1.079", "H 1.831 -2.231 0.288", "H 0.691 -1.815 1.418", "H 0.367 -3.022 0.381", "H 3.728 -1.368 -0.144", "H 0.600 0.078 2.188"], "intermediate 2": ["Si -0.825 1.826 0.320", "Si -2.682 0.948 1.457", "Si -2.773 -1.384 1.192", "Si -0.619 -2.262 1.602", "Si -0.295 -0.999 -2.337", "Si -0.842 1.260 -1.961", "O 3.023 -0.284 -0.579", "O 2.499 -0.759 1.870", "O 2.917 2.233 -1.150", "O 0.865 -1.523 -1.244", "H 0.435 1.313 0.922", "H -0.790 3.314 0.429", "H -2.546 1.308 2.900", "H -3.897 1.656 0.953", "H -3.926 -1.868 2.021", "H -3.211 -1.596 -0.223", "H -0.553 -1.890 3.073", "H -0.955 -3.734 1.750", "H -1.491 -1.872 -2.232", "H 0.317 -1.173 -3.678", "H 0.156 2.105 -2.681", "H -2.179 1.552 -2.551", "H 2.954 0.711 -0.802", "H 2.899 -0.396 0.439", "H 1.626 -1.204 1.730", "H 2.291 0.036 2.388", "H 2.345 2.416 -1.913", "H 2.533 2.750 -0.423", "H 0.524 -1.731 -0.309", "H 2.201 -0.752 -0.960"], "saddle 3": ["Si 1.717 -0.501 0.924", "Si 2.934 -0.497 -1.085", "Si 1.746 0.427 -2.893", "Si -0.538 -0.133 -2.731", "Si -0.668 2.489 0.233", "Si 1.022 1.630 1.630", "O -1.765 -2.699 -0.351", "O -1.696 1.288 -0.264", "O -1.502 -0.758 3.446", "O -2.540 -0.642 1.054", "H 2.543 -1.119 2.002", "H 0.508 -1.352 0.760", "H 3.271 -1.919 -1.393", "H 4.228 0.205 -0.842", "H 1.930 1.908 -2.805", "H 2.479 0.014 -4.132", "H -1.051 0.057 -4.139", "H -0.450 -1.647 -2.662", "H -0.041 3.110 -0.966", "H -1.442 3.544 0.943", "H 0.498 1.506 3.024", "H 2.186 2.560 1.685", "H -1.066 -3.187 0.115", "H -1.323 -2.339 -1.144", "H -2.176 0.211 0.534", "H -1.318 0.729 -1.251", "H -2.189 -0.761 4.132", "H -0.944 0.010 3.657", "H -2.227 -1.460 0.538", "H -2.124 -0.672 1.978"], "the products' complex": ["Si 0.233 -1.874 2.907", "Si 1.592 -0.356 1.741", "Si 1.786 -0.973 -0.514", "Si 3.235 0.478 -1.657", "Si -2.689 0.211 1.529", "Si -1.887 -1.970 1.903", "O -1.956 0.879 0.200", "O -0.047 2.683 -0.556", "O -2.055 -0.179 -2.236", "O -0.093 1.534 -3.054", "H 0.884 -3.213 2.910", "H 0.075 -1.437 4.323", "H 2.949 -0.295 2.353", "H 0.994 1.004 1.828", "H 2.332 -2.357 -0.588", "H 0.440 -0.984 -1.142", "H 2.851 1.893 -1.422", "H 3.236 0.220 -3.121", "H -2.353 1.098 2.671", "H -4.170 0.206 1.364", "H -1.786 -2.673 0.593", "H -2.832 -2.735 2.766", "H -2.036 0.422 -0.688", "H -0.695 2.061 -0.148", "H 0.783 2.532 -0.078", "H -1.674 -1.070 -2.226", "H 4.619 0.282 -1.146", "H -1.349 0.396 -2.631", "H -0.377 2.206 -3.691", "H -0.007 2.013 -2.192"], "held point 1": ["Si 1.250 -1.362 2.531", "Si 2.611 -2.542 1.026", "Si 3.587 -1.055 -0.510", "Si 1.922 -0.300 -2.011", "Si -1.415 -0.883 -0.252", "Si -0.162 0.170 1.445", "O -3.015 -1.024 0.281", "O -3.944 1.558 0.118", "O -0.102 2.376 -1.808", "O -1.988 3.087 -0.327", "H 0.389 -2.292 3.319", "H 2.106 -0.627 3.507", "H 3.595 -3.341 1.817", "H 1.744 -3.527 0.315", "H 4.804 -1.745 -1.056", "H 4.146 0.050 0.334", "H 2.857 0.283 -3.066", "H 1.693 -1.648 -2.681", "H -0.882 -2.233 -0.570", "H -1.583 -0.104 -1.494", "H 0.610 1.337 0.954", "H -1.150 0.686 2.440", "H -3.188 -1.470 1.126", "H -4.592 1.613 -0.603", "H -3.726 0.598 0.208", "H -2.772 2.412 -0.165", "H -0.360 2.444 -2.741", "H 0.389 1.501 -1.738", "H -1.613 3.334 0.536", "H -1.212 2.706 -0.934"]}, "run_times": ["search by a learned potential (OrbMol-v2) plus a model of solvation (30 atoms): 750 s on 32 vCPUs (AMD EPYC).", "convergence of saddles, with the descents to their ends, by B3LYP-D4 in C-PCM water, in PySCF, 6 runs (30 atoms): 653 to 1,823 s each on 16 vCPUs (AMD EPYC).", "relaxation of the lowest candidates by B3LYP-D4 in C-PCM water, in PySCF, 4 runs (30 atoms): 452 to 702 s each on 16 vCPUs (AMD EPYC).", "vibrations by B3LYP-D4 in C-PCM water, in PySCF, 8 runs (30 atoms): 469 to 890 s each on 32 vCPUs (AMD EPYC).", "def2-TZVPD single points in PySCF, in four functionals in SMD water, and in ωB97M-V also in C-PCM and a vacuum, 13 runs (3 to 30 atoms): 18 to 1,384 s each on 4 vCPUs (AMD EPYC).", "search by a learned potential (OrbMol-v2) plus a model of solvation, 3 runs (12 to 21 atoms): 30 to 287 s each on 16 vCPUs (AMD EPYC, Intel Xeon).", "relaxation of the lowest candidates by B3LYP-D4 in C-PCM water, in PySCF, 2 runs (18 to 21 atoms): 118 to 285 s each on 8 vCPUs (AMD EPYC).", "vibrations by B3LYP-D4 in C-PCM water, in PySCF, 2 runs (18 to 21 atoms): 221 to 434 s each on 16 vCPUs (AMD EPYC).", "relaxation of the lowest candidates by B3LYP-D4 in C-PCM water, in PySCF, 2 runs (3 to 12 atoms): 17 to 133 s each on 4 vCPUs (AMD EPYC).", "vibrations by B3LYP-D4 in C-PCM water, in PySCF, 2 runs (3 to 12 atoms): 7 to 235 s each on 4 vCPUs (AMD EPYC, Intel Xeon).", "search by a learned potential (OrbMol-v2) plus a model of solvation (3 atoms): 10 s on 4 vCPUs (AMD EPYC)."]}